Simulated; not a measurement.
{"formula": "Ca2Fe2Si5O14(OH)", "space_group": "P-1", "property": "orbital make-up of the electronic states", "method": {"name": "r²SCAN+U (U = 2.5 eV on Fe), with Löwdin's projections of the states", "program": "our DFT code", "known_error": "In our tests on eleven compounds of Cr to Ni, VASP's U, which acts on other orbitals than our DFT code's, gave the d states 1 to 9 points more of the valence edge, in one made the lowest empty state another band's, and moved the d states' centre up by up to 0.4 eV and the anion's p down by up to 0.6 in the five where those were compared, while another choice of orbitals often changes a share by 10 to 60% of itself."}, "notes": ["Our DFT code projects the states on free atoms' orbitals, made orthogonal by Löwdin's method, and our own script averages over energy, so counts and shares are approximate.", "A shell's centre is the mean energy of the middle 80% of its filled states, over all its element's atoms, and its marks are the means around their 10% and 90% points. Its count includes its share of the bonds, so a formally empty shell has one too.", "Energies are from the valence-band top, and states are counted down to −12 eV. A shell may have gaps between its marks, so its centre is a mean and needn't be a level. Weight in a distant band can pull a mark far out, and the centre too.", "The U lowers the filled states of the shell that it acts on and raises the empty ones, so these figures depend on its size.", "The shares of the highest filled and the lowest empty state are means over any states that are degenerate with them. Those within 0.3 eV can differ, since a flatter band nearby can outweigh that state.", "The rest of the states lies in shells that aren't named, such as most elements' outer s, or in no orbital, as between the atoms. Most metals' empty p shells aren't projected on, so their neighbours' counts and shares take in part of that weight.", "The empty d shell of Ca is projected on for the shares, and not for the counts.", "The d shell of Ca is wide enough to take in part of the neighbours' states, so its weight in the filled states can be too high.", "The remaining notes are on the crystal's structure and ground state.", "In our tests on oxides, the gap in r²SCAN with a U missed measured ones by 0.5 eV on average, and was about as often too wide as too narrow.", "r²SCAN+U can choose the wrong magnetic order, or give one to a crystal that really has none."], "caution": "Some of these results are doubtful; see the notes after them.", "values": {"filled_shells": {"Fe 3d": {"electrons_per_atom": 5.9, "centre_eV": -5.32, "lower_mark_eV": -8.6, "upper_mark_eV": -1.1}, "H 1s": {"electrons_per_atom": 0.3, "centre_eV": -8.94, "lower_mark_eV": -10.5, "upper_mark_eV": -6.4}, "Si 3p": {"electrons_per_atom": 0.9, "centre_eV": -6.62, "lower_mark_eV": -9.1, "upper_mark_eV": -3.9}, "O 2p": {"electrons_per_atom": 5.2, "centre_eV": -4.83, "lower_mark_eV": -8.3, "upper_mark_eV": -2.8}}, "shares_within_0.3_eV_of_the_valence_band_top_percent": {"Fe 3d": 91, "O 2p": 8, "the rest": 1}, "shares_within_0.3_eV_of_the_conduction_band_bottom_percent": {"Fe 3d": 91, "O 2p": 7, "Si 3p": 1, "the rest": 1}, "shares_of_the_highest_filled_state_percent": {"Fe 3d": 91, "O 2p": 7, "the rest": 1}, "shares_of_the_lowest_empty_state_percent": {"Fe 3d": 92, "O 2p": 6, "Si 3p": 1, "the rest": 1}}, "structure": {"cell": {"a": 6.716, "b": 7.475, "c": 11.619, "alpha": 104.12, "beta": 91.69, "gamma": 93.82}, "sites": [["Ca", "2i", 0.1414, 0.2806, 0.4421], ["Ca", "2i", 0.3008, 0.7387, 0.022], ["Fe", "2i", 0.0588, 0.0952, 0.1438], ["Fe", "2i", 0.1842, 0.5467, 0.7355], ["H", "2i", 0.4772, 0.3865, 0.5951], ["Si", "2i", 0.1063, 0.8272, 0.3352], ["Si", "2i", 0.211, 0.3063, 0.9464], ["Si", "2i", 0.3106, 0.4877, 0.2144], ["Si", "2i", 0.341, 0.7875, 0.553], ["Si", "2i", 0.4256, 0.9605, 0.8142], ["O", "2i", 0.0281, 0.1794, 0.9776], ["O", "2i", 0.0564, 0.0105, 0.2971], ["O", "2i", 0.082, 0.3041, 0.6423], ["O", "2i", 0.1251, 0.3731, 0.2564], ["O", "2i", 0.1571, 0.4691, 0.8854], ["O", "2i", 0.1833, 0.6298, 0.5793], ["O", "2i", 0.2263, 0.8955, 0.467], ["O", "2i", 0.2488, 0.8163, 0.8395], ["O", "2i", 0.2502, 0.7045, 0.2366], ["O", "2i", 0.3395, 0.4261, 0.0696], ["O", "2i", 0.3643, 0.0483, 0.1201], ["O", "2i", 0.3727, 0.1775, 0.8711], ["O", "2i", 0.4352, 0.9332, 0.6713], ["O", "2i", 0.4655, 0.3026, 0.5124], ["O", "2i", 0.4786, 0.5204, 0.7192]], "relaxed_in": "r²SCAN+U (U = 2.5 eV on Fe)", "starting_structure": "a calculated one from the Materials Project"}, "ground_state": {"method": "r²SCAN+U", "program": "our DFT code", "energy_above_hull_meV_per_atom": 1, "magnetic_order": "antiferromagnetic"}, "notes_on_the_results": {"notes": ["What a shell has below the lowest energy that is counted, as in the 2s bands of N, O and F, is left out, so its count can be short. That limit may run through a band here, so the marks and centres of H 1s may depend on it.", "The remaining notes are on the crystal's structure and ground state.", "The electrons with a U may settle in several states, and this is the lowest that a search found in this cell."]}, "run_times": {"this_property": ["Our DFT code, r²SCAN+U single point with density of states, 2 runs (100 atoms, 3×3×3 k-mesh, 180-point k-mesh for the density of states, spin-polarised): 19 to 20 min each on 16 vCPUs (AMD EPYC).", "Of these, the runs added for the analysis of the shells (methods run: r²SCAN+U) used 5.4 vCPU-hours.", "Of these, the runs added for the analysis of the band edges (methods run: r²SCAN+U) used 5.0 vCPU-hours.", "A calculation may also rest on runs that weren't added for it."]}}